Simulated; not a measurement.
{"formula": "Rb2NaLaBr6", "space_group": "P2_1/c", "property": "Bader charges", "method": {"name": "r²SCAN+rVV10, with Bader's analysis of the density", "program": "our DFT code", "known_error": "In our tests on over 100 crystals, our DFT code's and VASP's mean charges of an element differed by 0.01 e in the median, and by about 0.3 e at most, in perchlorates, where our DFT code's match a calculation with all the electrons."}, "notes": ["A Bader charge is not an oxidation state: in a salt it's usually smaller, and in an alloy it also counts how the atoms share the space.", "Our own script averages the atoms' charges, and gives any maximum of the density on a bond between two like atoms of a non-metal or metalloid to those atoms.", "The remaining notes are on the crystal's structure and ground state.", "The gap of a halide in r²SCAN+rVV10 is typically 25 to 35% too narrow, by our tests."], "values": {"mean_charges_e": {"Rb": 0.86, "Na": 0.88, "La": 2.01, "Br": -0.77}, "mean_basin_volumes_Å3": {"Rb": 29.3, "Na": 9.4, "La": 21.4, "Br": 43.7}}, "structure": {"cell": {"a": 7.684, "b": 8.223, "c": 13.498, "beta": 123.81}, "sites": [["Rb", "4e", 0.2207, 0.0789, 0.749], ["Na", "2a", 0, 0, 0], ["La", "2d", 0.5, 0, 0.5], ["Br", "4e", 0.1402, 0.1938, 0.4521], ["Br", "4e", 0.2645, 0.697, 0.4532], ["Br", "4e", 0.3435, 0.0202, 0.2475]], "relaxed_in": "r²SCAN+rVV10", "starting_structure": "a calculated one from the Alexandria database"}, "ground_state": {"method": "r²SCAN+rVV10", "program": "our DFT code", "energy_above_hull_meV_per_atom": 39, "magnetic_order": "none"}, "run_times": {"this_property": ["Our DFT code, r²SCAN+rVV10 single point with Bader charges (20 atoms, 60 k-points): 10 s on 16 vCPUs (AMD EPYC)."]}}